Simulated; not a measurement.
{"property": "how strain changes a hop's barrier", "host": "zinc-blende ZnSe", "formula": "ZnSe", "defect": "an interstitial Sb", "symbol": "Sb_i", "method": "Plane-wave PAW DFT, in a supercell of 256 sites with one k-point away from Γ, Gaussian smearing of 0.01 eV and no symmetry, at 0 K and without vibrations, dispersion or spin–orbit coupling. The starts are the lowest form and the highest saddle of the lowest path for long-range travel that a search with elastic bands had found in r²SCAN, without strain and with an older build. r²SCAN relaxed the atoms to 0.005 eV/Å without strain, and to 0.01 at each strain of the series. The saddle, to twice those forces, came from a minimum-mode search that tested its curvature and order once but not its ends, and was mostly followed by relaxations across that mode and our own Newton steps along it. HSE06 and PBEsol each moved the atoms again, without strain. Each method has its own lattice and elastic constants, and its cutoff's middle is 450 eV in r²SCAN, 390 eV in HSE06 and 390 eV in PBEsol. Each relaxed cell was searched for lower electronic states. A strained one starts from the unstrained structure and magnetic order, so another form may come lower under strain. Dipoles come from the stress less the perfect supercell's, averaged over the defect's own symmetry. Charged formation energies have Kumagai and Oba's correction, with r²SCAN's static permittivity and its slope in the strain. Their dipoles take the band edge's own slope, in place of the program's estimated offset. A barrier is a plain difference of energies.", "known_error": "This kind missed its check against measurements. The main methods missed five measured migration volumes, all small, by 93% of their mean size on average. Only one was in a host with a gap, germanium, where r²SCAN has the right sign but over twice the size. No saddle's anisotropy was checked. A migration volume can depend on the supercell's size, mostly in oxides and Ge. In r²SCAN a larger supercell changed 13 of 77 migration volumes by over 10% and 0.5 Å³, with a median of 19% among those. Ten of them were among the 32 in oxides, and two among the five in Ge.", "definitions": "Strain and stress are positive in tension. The conventional cell's a lies along x and its b in the plane of x and y, and tensors are listed as xx, yy, zz, yz, xz and xy. The elastic dipole is minus the formation energy's slope in the strain, with the atoms' chemical potentials fixed. The relaxation volume is that energy's slope in the pressure, where 1 Å³ is 6.24 meV/GPa. It's the crystal's change of volume at a fixed number of sites. An atom's listed neighbours are only its nearest, and may leave out bonds that are over about a tenth longer. A charged defect's values depend on where its electrons go, and have the Fermi level tied to the valence band's top unless they name the conduction band. Where a strain splits either edge, dipoles and slopes take its mean. The barrier is the saddle's energy over the lowest form's, which needn't lie beside it, and leaves out the defect's formation. The migration dipole is the saddle's less the mean over the lowest form's orientations, and a positive migration volume means that pressure raises the barrier. Under biaxial strain the crystal is a film on the named plane with a free face, and under uniaxial stress a bar along the named direction with free sides, both by linear elasticity. Slopes are for the printed orientation under each equivalent plane or direction. The series takes at each sign the one that lowers the energy most, as if the defect could turn, and does so for the form and the saddle separately, so it gives the easiest copy of this hop, which needn't be enough for long-range travel. The barrier's slopes hold only while a strain splits the lowest form's orientations by less than kT.", "notes": ["Another saddle on the path lay within 0.15 eV of this one, and could become the highest under strain.", "Another form lay within 0.15 eV of the lowest, and could fall below it under strain.", "This charge needn't be the stable one at a given Fermi level."], "host_crystal": {"space_group": "F-43m", "a_b_c_Å": {"r²SCAN": [5.667, 5.667, 5.667], "HSE06": [5.701, 5.701, 5.701], "PBEsol": [5.634, 5.634, 5.634]}, "volume_per_atom_Å3": {"r²SCAN": 22.74, "HSE06": 23.16, "PBEsol": 22.35}, "bulk_modulus_GPa": {"r²SCAN": 65, "HSE06": 62, "PBEsol": 65}, "elastic_constants_in_r²SCAN_GPa": {"C11": 90, "C12": 53, "C44": 41}, "band_gap_eV": {"r²SCAN": 1.88, "HSE06": 2.34, "PBEsol": 1.24}, "gap_under_pressure_meV_per_GPa": {"r²SCAN": 65.6, "HSE06": 72.1, "PBEsol": 60.9}}, "lowest_form": {"charge": 1, "net_spin_μB": 0, "structure_in_r²SCAN": {"point_group_within_0.04_Å": "m", "in_words": "One Sb lies between the sites, with 1 Zn at 2.46 Å and 2 Se at 2.64 Å. One Zn lies between the sites, with 1 Se at 2.31 Å, 1 Sb at 2.46 Å and 1 Se at 2.47 Å. A site of Zn, which in the perfect crystal has 4 neighbours at a mean 2.45 Å, is empty, with 4 Se at 2.93 to 3.02 Å from its middle. The host's other largest moves are Se by 0.60 Å, Se by 0.50 Å, Se by 0.50 Å and Se by 0.49 Å.", "nearest_atoms_Å": ["Zn -0.25 -0.25 1.18", "Sb 0.45 0.45 -1.07", "Se -1.85 -1.84 1.69", "Se 1.43 1.44 1.82", "Se 1.42 -1.86 -1.91", "Se -1.86 1.42 -1.91"]}, "Bader_charges_and_volumes_in_r²SCAN": "Sb +0.44 e and 27.1 Å³; Zn +0.61 e and 17.8 Å³; the perfect host's Se -0.84 e and 30.9 Å³; the perfect host's Zn +0.84 e and 14.6 Å³", "elastic_dipole_eV": {"r²SCAN": [14.8, 14.8, 20.9, -0.7, -0.7, 0.0], "HSE06": [13.8, 13.8, 20.0, -0.5, -0.5, 0.2], "PBEsol": [14.0, 14.0, 19.6, -0.8, -0.8, -0.2]}, "relaxation_volume_Å3": {"r²SCAN": 41.3, "HSE06": 40.8, "PBEsol": 39.0}, "relaxation_volume_with_the_Fermi_level_at_the_conduction_band_Å3": {"r²SCAN": 51.8, "HSE06": 52.4, "PBEsol": 48.8}}, "saddle": {"charge": 1, "net_spin_μB": 0, "structure_in_r²SCAN": {"point_group_within_0.04_Å": "m", "in_words": "One Sb has 1 Zn at 2.55 Å, 2 Se at 2.74 Å and 1 Se at 2.97 Å, and lies 0.84 Å from a site of Zn, which in the perfect crystal has 4 neighbours at a mean 2.45 Å. One Zn lies between the sites, with 1 Zn at 2.54 Å, 1 Sb at 2.55 Å, 2 Se at 2.60 Å, 2 Zn at 2.80 Å and 2 Se at 2.89 to 2.98 Å. The host's other largest moves are Se by 0.66 Å, Se by 0.66 Å and Zn by 0.43 Å.", "nearest_atoms_Å": ["Zn -0.89 0.89 0.24", "Sb 0.89 -0.89 -0.24", "Zn -2.22 2.22 -1.45", "Se -3.48 0.70 0.33", "Se -0.70 3.48 0.33", "Se -1.06 -2.55 0.71", "Se 2.55 1.06 0.71", "Zn -2.26 -0.83 1.97", "Zn 0.83 2.26 1.97", "Se -0.73 0.73 -2.64", "Se 2.14 -2.14 -2.62", "Se -0.70 0.70 3.21"]}, "Bader_charges_and_volumes_in_r²SCAN": "Sb +0.67 e and 27.3 Å³; Zn +0.49 e and 14.3 Å³", "elastic_dipole_eV": {"r²SCAN": [14.1, 14.1, 17.0, -1.1, 1.1, 3.0], "HSE06": [13.4, 13.4, 16.4, -1.2, 1.2, 2.3], "PBEsol": [12.9, 12.9, 15.3, -0.8, 0.8, 3.3]}, "relaxation_volume_Å3": {"r²SCAN": 37.0, "HSE06": 37.1, "PBEsol": 33.6}, "relaxation_volume_with_the_Fermi_level_at_the_conduction_band_Å3": {"r²SCAN": 47.5, "HSE06": 48.6, "PBEsol": 43.4}}, "hop": {"largest_moves_between_its_ends": "Zn by (-1.2, 1.1, 2.5) Å and Sb by (-1.1, 1.0, -0.4) Å", "barrier_eV": {"r²SCAN": 0.6, "HSE06": 0.74, "PBEsol": 0.4}, "migration_dipole_eV": {"r²SCAN": [-2.7, -2.7, 0.2, -1.1, 1.1, 3.0], "HSE06": [-2.5, -2.5, 0.6, -1.2, 1.2, 2.3], "PBEsol": [-3.0, -3.0, -0.6, -0.8, 0.8, 3.3]}, "migration_volume_Å3": {"r²SCAN": -4.3, "HSE06": -3.7, "PBEsol": -5.4}, "slopes_of_the_barrier": {"meV_per_%_of_biaxial_strain": {"(0 0 1)": {"r²SCAN": 56, "HSE06": 56, "PBEsol": 53}, "(0 1 0), (1 0 0)": {"r²SCAN": -6, "HSE06": -10, "PBEsol": 0}}, "meV_per_%_of_strain_under_uniaxial_stress": {"[1 1 0]": {"r²SCAN": -1, "HSE06": 5, "PBEsol": -6}, "[1 -1 0]": {"r²SCAN": 58, "HSE06": 52, "PBEsol": 60}, "[1 0 -1], [0 1 1]": {"r²SCAN": 8, "HSE06": 7, "PBEsol": 7}, "[0 1 -1], [1 0 1]": {"r²SCAN": -14, "HSE06": -17, "PBEsol": -8}}}, "classical_rates_with_an_assumed_prefactor_of_1e13_per_s": {"at_400_°C": {"log10_of_hops_per_s": {"r²SCAN": 8.5, "HSE06": 7.5, "PBEsol": 10.0}, "factor_at_1_GPa_of_pressure": {"r²SCAN": 1.6, "HSE06": 1.5, "PBEsol": 1.8}, "range_of_the_methods_in_decades": 2.5}}}, "agreement_of_the_methods": "Each of the defect's volumes and slopes has 3 methods. Of the 9 that aren't close to zero, they agree on every sign, and their range is a median 11% of the largest size.", "series_in_r²SCAN": {"hydrostatic_pressure": {"volume_change_%": [-1.5, 0.0, 1.5], "pressure_GPa": [1.01, 0.0, -0.94], "lowest_form": {"mean_distance_from_Sb_to_its_1_nearest_Zn_Å": [2.462, 2.464, 2.468]}, "saddle": {"mean_distance_from_Sb_to_its_1_nearest_Zn_Å": [2.548, 2.551, 2.552]}, "barrier_eV": [0.57, 0.599, 0.622]}, "biaxial_strain_on_(0 0 1)_unless_another_is_named": {"strain_%": [-2.0, -1.0, 0.0, 1.0, 2.0], "stress_GPa": [-1.73, -0.84, 0.0, 0.78, 1.52], "volume_change_per_unit_strain": 0.83, "lowest_form": {"plane": ["(0 0 1)", "(0 0 1)", null, "(0 1 0)", "(0 1 0)"], "mean_distance_from_Sb_to_its_1_nearest_Zn_Å": [2.467, 2.466, 2.464, 2.468, 2.472]}, "saddle": {"plane": ["(0 0 1)", "(0 0 1)", null, "(0 1 0)", "(0 1 0)"], "mean_distance_from_Sb_to_its_1_nearest_Zn_Å": [2.535, 2.544, 2.551, 2.548, 2.544]}, "barrier_eV": [0.664, 0.632, 0.599, 0.633, 0.658]}, "uniaxial_stress_along_[1 1 0]_unless_another_is_named": {"strain_%": [-1.0, 0.0, 1.0], "stress_GPa": [-0.83, 0.0, 0.8], "volume_change_per_unit_strain": 0.42, "lowest_form": {"direction": ["[1 -1 0]", null, "[1 0 -1]"], "mean_distance_from_Sb_to_its_1_nearest_Zn_Å": [2.466, 2.464, 2.465]}, "saddle": {"direction": ["[1 -1 0]", null, "[0 1 -1]"], "mean_distance_from_Sb_to_its_1_nearest_Zn_Å": [2.552, 2.551, 2.551]}, "barrier_eV": [0.584, 0.599, 0.615]}}, "run_times": ["r²SCAN relaxation and search for lower states of the perfect supercell, in the DFT code (256 atoms): 343 s on 32 vCPUs (Intel Xeon).", "r²SCAN relaxation and search for lower states, in the DFT code (257 atoms): 613 s on 32 vCPUs (AMD EPYC 9755).", "r²SCAN relaxations and searches for lower states under strain of the perfect supercell, in the DFT code, 6 runs (256 atoms): 743 to 1,732 s each on 32 vCPUs (AMD EPYC 9755, Intel Xeon 6975P-C).", "r²SCAN relaxations and searches for lower states under strain, in the DFT code (257 atoms): 5,210 s on 32 vCPUs (AMD EPYC 9755).", "r²SCAN saddle search and search for lower states, in the DFT code (257 atoms): 3,360 s on 32 vCPUs (AMD EPYC 9755).", "r²SCAN saddle searches and searches for lower states under strain, in the DFT code (257 atoms): 6,958 s on 32 vCPUs (Intel Xeon 6975P-C).", "HSE06 relaxation and search for lower states of the perfect supercell, in the DFT code (256 atoms): 89 s on one H100.", "HSE06 relaxation and search for lower states, in the DFT code (257 atoms): 99 s on one H100.", "HSE06 saddle search and search for lower states, in the DFT code (257 atoms): 116 s on one H100.", "PBEsol relaxation and search for lower states of the perfect supercell, in the DFT code (256 atoms): 365 s on 32 vCPUs (AMD EPYC 9755).", "PBEsol relaxation and search for lower states, in the DFT code (257 atoms): 402 s on 32 vCPUs (Intel Xeon 6975P-C).", "PBEsol saddle search and search for lower states, in the DFT code (257 atoms): 850 s on 32 vCPUs (Intel Xeon Platinum 8375C)."]}